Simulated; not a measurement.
{"formula": "CrPO4", "space_group": "Imma", "property": "pair of antisites", "of": {"defect": "O and P on each other's sites", "ends_as": "another defect, in which an exchanged atom lies far from the site that it was given", "charge": 0}, "method": {"name": "r²SCAN+U (U = 1 eV on Cr) supercell, relaxed in a fixed cell", "program": "dft", "known_error": "It wasn't checked against measurement; in our tests larger cells changed it by up to 0.52 eV, and may change it by more where the two atoms aren't neighbours or leave their sites."}, "notes": ["Two nearby atoms of unlike elements, from among O and P, were exchanged in an antiferromagnetic supercell of 144 atoms that repeats every 12.2 Å, and all atoms were relaxed in the fixed cell.", "Only the neutral defect was calculated, though in a crystal with a gap a charged one may cost less.", "An element's sites are numbered in the order in which the structure lists them.", "The remaining notes are on the crystal's structure and ground state.", "In our tests on oxides, the gap in r²SCAN with a U missed measured ones by 0.5 eV on average, and was about as often too wide as too narrow.", "r²SCAN+U can choose the wrong magnetic order, or give one to a crystal that really has none."], "caution": "Some of these results are doubtful; see the notes after them.", "values": {"energy_to_exchange_two_nearby_atoms_eV": 11.47}, "structure": {"cell": {"a": 10.451, "b": 12.935, "c": 6.316}, "sites": [["Cr", "4a", 0, 0, 0], ["Cr", "8g", 0.25, 0.1343, 0.25], ["P", "4e", 0, 0.25, 0.0823], ["P", "8g", 0.25, 0.5732, 0.25], ["O", "8h", 0, 0.1506, 0.9563], ["O", "8i", 0.1223, 0.25, 0.2271], ["O", "16j", 0.1389, 0.0096, 0.2151], ["O", "16j", 0.224, 0.1362, 0.5557]], "relaxed_in": "r²SCAN+U (U = 1 eV on Cr)", "starting_structure": "a measured one from the Crystallography Open Database"}, "ground_state": {"method": "r²SCAN+U", "program": "dft", "energy_above_hull_meV_per_atom": 0, "magnetic_order": "antiferromagnetic"}, "notes_on_the_results": {"notes": ["The cheapest pair that stays exchanged is O4–P2 (1.50 Å), whose exchange takes 11.47 eV.", "The exchanged P ends 1.1 Å and the exchanged O ends 1.0 Å from the site that it was given, so the energy is that of what the swap turns into, and not of a plain pair of antisites. The distances that shorten by 0.4 Å or more, to under 3.6 Å, are 1 O–P from 2.94 to 1.94 Å, 1 P–P from 3.96 to 3.10 Å, 1 P–P from 4.33 to 3.44 Å, 1 O–P from 3.45 to 2.79 Å, 1 O–P from 3.87 to 3.10 Å, 1 O–P from 4.41 to 3.29 Å and 4 more, which may include new bonds. In all, 2 O and 1 P move by 0.6 to 1.1 Å.", "The crystal's gap in r²SCAN+U is 2.91 eV, and the swap leaves 4.0 electrons in it, about 0.7 eV above the valence band (from 0.5 to 1.0 eV in this cell), and 1.0 empty states in it, about 1.8 eV above the valence band, and 1.0 empty states in it, about 2.4 eV above the valence band. Further empty levels lie down to about 0.2 eV under the conduction band, and further filled levels lie up to about 0.2 eV above the valence band.", "With a U, electrons can settle in several states. Those beside the swap weren't fully searched, and no start moved an electron between atoms, so a lower state may have been missed.", "A learned potential (PET-OMat) gave DFT its first guesses. It also pushed the atoms around this pair to look for other minima, and the lowest that it reached in that way went back in DFT. Also relaxed: O3–P2 (3.67 Å) from a pushed guess, 1.11 eV higher; O1–P1 (1.51 Å), 1.98 eV higher; O1–P2 (3.09 Å), 2.21 eV higher. O3–P2 (1.60 Å) doesn't count, since on relaxing one of the two atoms goes back to its own site, or to another site of its element, or a like atom takes the site that it left. O3–P2 (1.60 Å) went back only after a shake, which took it from 10.43 to 7.91 eV on the relaxation's k-points. But the exchange of O3–P2 (1.60 Å) then leaves another defect, with an atom of O 1.0 Å from the nearest O site. That takes only about 7.9 eV, on the relaxation's k-points and with no further check, so the crystal may disorder more easily than its swap suggests. Further pairs were relaxed only with that potential, which puts O2–P1 (1.57 Å), O2–P2 (4.23 Å), O2–P2 (4.39 Å) and 8 more higher, though it can misrank them. The relaxation kept any symmetry that the pair has, which may be all that stops its atoms from going back."]}, "run_times": {"this_property": ["Choice of a supercell, 2 runs: 1 to 2 s each on 16 vCPUs.", "The learned potential PET-OMat, relaxations of a supercell with an antisite pair, 2 runs (144 atoms): 5.2 min (10 defect positions) and 6.2 min (6 defect positions) on 16 vCPUs (AMD EPYC).", "r²SCAN+U relaxation in a fixed cell, 8 runs (144 atoms, 4 k-points, spin-polarised): from 2.5 min (12 steps) to 13 min (23 steps) on 16 vCPUs (Intel Xeon), summing to 54 min.", "r²SCAN+U single point, 3 runs (spin-polarised): from 17 s (72 atoms, 8 k-points) to 8.7 min (144 atoms, 16 k-points) on 16 vCPUs (Intel Xeon), summing to 9.6 min.", "r²SCAN+U relaxation in a fixed cell, 5 runs (144 atoms, 4 k-points, spin-polarised): from 3.5 min (8 steps) to 11 min (6 steps) on 16 vCPUs (Intel Xeon), summing to 39 min.", "The learned potential PET-OMat, relaxations of a supercell with an antisite pair, after pushes and from DFT's structure (144 atoms): 5.8 min on 4 vCPUs (AMD EPYC).", "r²SCAN+U single point (144 atoms, 16 k-points, spin-polarised): 6.8 min on 16 vCPUs (Intel Xeon).", "Together these used 33 vCPU-hours.", "Its runs, timed or not, include those on the perfect crystal."]}}